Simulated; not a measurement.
{"formula": "C3H11AlOSi", "space_group": "C2/c", "property": "relaxed structure and formation energy", "method": {"name": "r²SCAN+rVV10", "program": "dft", "known_error": "On molecular and organic crystals with hydrogen in our tests, none with a Hubbard U, it put 14 formation energies 0.1 eV per atom below their measured enthalpies, and made volumes 5% too small, on average. Its competing phases and elements may have used one too. Put on one zero, their energies agreed within 0.13 meV per atom in nine of ten, but about one magnetic run in fifty ended in another state."}, "notes": ["The hull is built from a list of measured and predicted phases of these elements, in the same method. Most of those were relaxed by a learned potential and then loosely by DFT, which in a few left the potential's cell as it was.", "The formation energy leaves out zero-point energy, which matters with so much hydrogen.", "An organic compound can lie far above the hull and still keep, since its bonds change only over high barriers.", "The groups are judged by their atoms' distances, and leave out bonds to metals.", "A label such as H1 counts that element's sites, in the structure's order.", "Our list of phases has no other structure of this formula, so none was compared.", "The gap in r²SCAN+rVV10 is typically 20 to 30% too narrow, by our tests."], "structure": {"cell": {"a": 19.071, "b": 7.558, "c": 9.619, "beta": 99.14}, "sites": [["Al", "8f", 0.0052, 0.1253, 0.1105], ["H", "8f", 0.0331, 0.3202, 0.0927], ["H", "8f", 0.0587, 0.1064, 0.291], ["H", "8f", 0.0707, 0.3642, 0.7894], ["H", "8f", 0.1038, 0.1744, 0.8856], ["H", "8f", 0.1127, 0.4463, 0.5078], ["H", "8f", 0.1621, 0.3438, 0.8519], ["H", "8f", 0.155, 0.2901, 0.4124], ["H", "8f", 0.1842, 0.1157, 0.2344], ["H", "8f", 0.2035, 0.3969, 0.5605], ["H", "8f", 0.207, 0.0682, 0.0674], ["H", "8f", 0.249, 0.0472, 0.7174], ["Si", "8f", 0.1288, 0.1655, 0.639], ["C", "8f", 0.1147, 0.2699, 0.8068], ["C", "8f", 0.1519, 0.3397, 0.5178], ["C", "8f", 0.1985, -0.0094, 0.6672], ["O", "8f", 0.0529, 0.0689, 0.5619]], "relaxed_in": "r²SCAN+rVV10", "before_relaxation": {"source": "a measured one from the Crystallography Open Database", "space_group": "C2/c", "cell": {"a": 19.31, "b": 7.874, "c": 9.811, "beta": 100.64}, "sites": [["Al", "8f", 0.0049, 0.1135, 0.1114], ["H", "8f", 0.033, 0.286, 0.105], ["H", "8f", 0.0563, 0.099, 0.298], ["H", "8f", 0.0713, 0.3629, 0.7699], ["H", "8f", 0.0975, 0.2029, 0.86], ["H", "8f", 0.1098, 0.4117, 0.4947], ["H", "8f", 0.1513, 0.3437, 0.8358], ["H", "8f", 0.1522, 0.2725, 0.4306], ["H", "8f", 0.1823, 0.0685, 0.2449], ["H", "8f", 0.1902, 0.3849, 0.5539], ["H", "8f", 0.2007, 0.0451, 0.097], ["H", "8f", 0.2382, 0.0673, 0.7208], ["Si", "8f", 0.1246, 0.1722, 0.6392], ["C", "8f", 0.1094, 0.2837, 0.7947], ["C", "8f", 0.1468, 0.3291, 0.5147], ["C", "8f", 0.1949, 0.0124, 0.6804], ["O", "8f", 0.0512, 0.0718, 0.5635]]}}, "values": {"formation_energy_eV_per_atom": -0.468, "energy_above_hull_meV_per_atom": 81, "cohesive_energy_eV_per_atom": 4.01, "band_gap_eV": 5.72, "gap_is_direct": false, "least_direct_gap_eV": 5.73, "density_g_per_cm3": 1.15, "volume_Å3_per_atom": 10.07, "magnetic_order": "none", "covalent_groups_of_non_metals_per_formula_unit": {"C3H9OSi": 1}, "dimensions_of_bonding": 1, "is_polar": false, "nearest_neighbours_Å": {"H–C": 1.09, "Al–H": 1.59, "Si–O": 1.68}, "neighbours": {"Al": "3 H (1 at 1.59, 1 at 1.66 and 1 at 1.87 Å) and 2 O at 1.83 and 1.89 Å (O–Al–O 81°) [distorted AlH₃O₂ trigonal bipyramid]", "H1": "1 Al at 1.59 Å", "H2": "2 Al at 1.66 and 1.87 Å (100° apart)", "H3, H4, H5, H6, H7, H8, H9, H10 and H11": "1 C at 1.09 Å", "Si": "1 O at 1.68 Å and 3 C (1 at 1.85 and 2 at 1.86 Å) [SiOC₃ tetrahedron]", "C1, C2 and C3": "3 H at 1.09 Å and 1 Si at 1.85 to 1.86 Å", "O": "1 Si at 1.68 Å and 2 Al at 1.83 and 1.89 Å"}, "shortest_distances_of_other_pairs_Å": {"Al–Al": 2.72, "Al–Si": 3.2}, "lowest_mixture_of_other_formulas": [{"formula": "CH4", "space_group": "I-43m", "share_of_atoms": 0.809, "formation_energy_eV_per_atom": -0.258, "structure_is_from": "the Materials Project"}, {"formula": "Al2O3", "space_group": "R-3c", "share_of_atoms": 0.098, "formation_energy_eV_per_atom": -3.369, "structure_is_from": "the Materials Project"}, {"formula": "Si", "share_of_atoms": 0.044}, {"formula": "SiC", "space_group": "P6_3mc", "share_of_atoms": 0.029, "formation_energy_eV_per_atom": -0.324, "structure_is_from": "the Materials Project"}, {"formula": "Al", "share_of_atoms": 0.02}], "energy_above_that_mixture_meV_per_atom": 81}, "measured": ["Measured at an unlisted temperature: a = 19.310 Å, b = 7.874 Å, c = 9.811 Å and β = 100.64° (Veith et al., Zeitschrift für anorganische und allgemeine Chemie 628, 138, 2002; COD 1528949). The relaxed volume is 6.6% smaller. In the measured cell, the relaxed fractional coordinates put every atom but H within 0.24 Å of its measured place, and every H within 0.39 Å. A measured place of H is often rough, above all where it was found with X-rays, which hardly see H and put it too near the atom that it is bonded to.", "Measured: volume 10.78 Å³/atom (diffraction)."], "notes_on_the_results": {"notes": ["DFT reaches this structure both by itself and after a learned potential has taken the relaxation's first steps. No distortion of lower symmetry was looked for, except any that an order of spins or orbitals brings, so the crystal may be unstable against one.", "Its volume ends 7% smaller than in the measured structure from which it began. The calculation leaves out thermal and zero-point expansion.", "The strongest bonds, judged by their lengths, form chains, and the shortest contact between those is H–H at 2.46 Å. Between atoms other than H it is C–C at 3.59 Å.", "The formation energy is relative to fcc Al, H₂ molecules, diamond Si, graphite and O₂ molecules.", "No moments survive from a start with parallel spins.", "The band gap is indirect, from a point near k = (0.22, 0, 0.13) to Γ. At their nearest, the two edges' k-points lie 0.12 Å⁻¹ apart. The least direct gap lies at Γ. Here k is in the reciprocal axes of the conventional cell."]}, "run_times": {"relaxation_and_ground_state": ["The learned potential PET-MAD, first guess at the structure, which DFT may not use (68 atoms): 24 s on 4 vCPUs (Intel Xeon).", "r²SCAN+rVV10 single point, 2 runs (68 atoms, 15 k-points, spin-polarised): 10 to 14 s each on 16 vCPUs (AMD EPYC).", "r²SCAN+rVV10 relaxation, 4 runs (68 atoms): from 15 s (9 k-points, 8 steps) to 22 s (15 k-points, 9 steps) on 16 vCPUs (AMD EPYC), summing to 75 s.", "r²SCAN+rVV10 single point with band energies, 2 runs (68 atoms, 15 k-points): 12 s (bands at 15 k-points) and 19 s (bands at 52 k-points) on 16 vCPUs (AMD EPYC).", "Together these used 36 vCPU-minutes."]}}